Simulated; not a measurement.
{"series": "Rh(MeCp)(chd)* → Rh(cyclo[CH2CHCHCHCHCH])(MeCp)* + H* (MeCp is methylcyclopentadienyl, C6H7) (chd is 1,3-cyclohexadiene, C6H8) on Rh(111)", "what_changes": "the layer that covers the face", "about": "These values are gathered from the members' own records, and the series may have further members that aren't given here. A pair of members is compared in the methods that have both. The methods disagree on it if two put it in opposite orders, each by more than any stated margin, and it's otherwise too close to tell if one is within that margin. Signs are counted likewise. A percentage is null where the mean size is within the margin. Agreement between methods doesn't show that they're right.", "quantities": [{"quantity": "the top above the free molecule, in eV", "methods_and_checks": ["Plane-wave PAW DFT. rev-vdW-DF2 made the structures and vibrations, from starts that learned potentials proposed, and r²SCAN+rVV10, optB88-vdW and RPBE are single points on those structures. optB88-vdW is close kin to rev-vdW-DF2, so their agreement shows little. RPBE has no dispersion, so it binds large fragments too weakly, to the slab and to each other. A star marks what is adsorbed. Energies are electronic, with no zero-point energy unless they say so. PET-MAD ran with D3 dispersion. A covered cell keeps its whole layer, and no barrier to getting through that is counted. Against 15 barriers of small molecules on Ru, Rh, Ir and NiAl, derived from measurements (three are those of functionals that match molecular beams, one of them RPBE), the mean absolute error was 0.41 eV (46% of the mean size) in rev-vdW-DF2, 0.50 (55%) in r²SCAN+rVV10, 0.35 (39%) in optB88-vdW and 0.16 (18%) in RPBE. On average rev-vdW-DF2 put the 7 from the gas 0.56 eV (77%) too low, the 5 splittings on the surface 0.29 eV (31%) too low and the 3 recombinations 0.28 eV (22%) too high. In rev-vdW-DF2, 29 differences between them of over 0.2 eV (0.87 on average) were 58% off, and 86% had the right sign. So rev-vdW-DF2 missed our pass mark (0.2 eV and 25%, with differences under 50% off and 85% right in sign). RPBE met it. Trends between faces are barely tested. No measured case had a halogen, a precursor or a large ligand, or was on Mo or a silicide. That check is of clean faces. Among spectators only two values were checked, water's binding among O on Ru and CO's barrier to burning among O on Rh (with 0.44 of a layer, against the measured 0.5), and the mean absolute error was 0.18 eV (20% of the mean size) in rev-vdW-DF2, 0.33 (37%) in r²SCAN+rVV10, 0.18 (21%) in optB88-vdW and 0.27 (30%) in RPBE. These are too few for a pass."], "members": [{"member": "none", "rev-vdW-DF2": -0.63, "r²SCAN+rVV10": -0.96, "optB88-vdW": -0.63, "RPBE": 1.12}, {"member": "(MeCp)*, 2 in the cell, or 1.3 a nm² (MeCp is methylcyclopentadienyl, C6H7)", "note": "Its own record lists doubts.", "rev-vdW-DF2": -0.36, "r²SCAN+rVV10": -0.68, "optB88-vdW": -0.44, "RPBE": 1.57}, {"member": "NH*, 9 in the cell, or 5.7 a nm²", "rev-vdW-DF2": 0.37, "r²SCAN+rVV10": 0.1, "optB88-vdW": 0.3, "RPBE": 2.19}, {"member": "CO*, 12 in the cell, or 7.6 a nm²", "note": "Its own record lists doubts.", "rev-vdW-DF2": -1.28, "r²SCAN+rVV10": -1.63, "optB88-vdW": -1.42, "RPBE": 1.02}, {"member": "O*, 12 in the cell, or 7.6 a nm²", "note": "Its own record lists doubts. ", "rev-vdW-DF2": -0.54, "r²SCAN+rVV10": -0.76, "optB88-vdW": -0.71, "RPBE": 0.97}, {"member": "H*, 16 in the cell, or 10.2 a nm²", "note": "Its own record lists doubts.", "rev-vdW-DF2": -0.47, "r²SCAN+rVV10": -0.82, "optB88-vdW": -0.5, "RPBE": 1.32}], "agreement": {"margin": 0.05, "all methods but RPBE": {"on_each_member's_sign": {"agree": 6, "disagree": 0}, "on_each_pair's_order": {"agree": 13, "disagree": 2}}, "all methods": {"on_each_member's_sign": {"agree": 1, "disagree": 5}, "on_each_pair's_order": {"agree": 12, "disagree": 2, "too_close_to_tell": 1}}, "r²SCAN+rVV10 against rev-vdW-DF2": {"on_each_member's_sign": {"agree": 6, "disagree": 0}, "on_each_pair's_order": {"agree": 14, "disagree": 1}, "mean_difference": -0.307, "mean_absolute_difference_as_percent_of_the_mean_size": 50.4, "mean_absolute_difference_in_changes_between_members_as_percent_of_their_mean_size": 9.9}, "optB88-vdW against rev-vdW-DF2": {"on_each_member's_sign": {"agree": 6, "disagree": 0}, "on_each_pair's_order": {"agree": 14, "disagree": 1}, "mean_difference": -0.0817, "mean_absolute_difference_as_percent_of_the_mean_size": 13.4, "mean_absolute_difference_in_changes_between_members_as_percent_of_their_mean_size": 13.0}, "RPBE against rev-vdW-DF2": {"on_each_member's_sign": {"agree": 1, "disagree": 5}, "on_each_pair's_order": {"agree": 13, "disagree": 1, "too_close_to_tell": 1}, "mean_difference": 1.85, "mean_absolute_difference_as_percent_of_the_mean_size": 304.1, "mean_absolute_difference_in_changes_between_members_as_percent_of_their_mean_size": 49.5}}}]}